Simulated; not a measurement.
{"material": "amorphous Zr₀.₇Ti₀.₃O₂ on GaN", "family": "amorphous insulators on GaN and silicon carbide", "design": {"channel": "GaN", "host": "Zr", "guest": "Ti", "share": 0.3, "nitrogen": 0}, "what": "one cell of amorphous Zr₀.₇Ti₀.₃O₂", "formula": "Ti10Zr23O66", "method": "Quenched from the melt with the learned potential PET-MAD, which also gave the vibrations, and relaxed with its cell in r²SCAN (our DFT code). The gap with vibrations is from one snapshot, so its difference from the gap at rest is noisy. A gap is at Γ. It passes over one filled level for every 20 anions, and up to as many empty ones that are spread over fewer than ten atoms. The optical permittivity is from r²SCAN in VASP.", "check_against_measurements": {"summary": "Barriers for holes were compared with 18 photoemission values from three groups, mostly of simple oxides on GaN. A change of insulator within one group's values was 0.63 eV off, against 1.03 eV for predicting no change, but among the metal oxides alone it was hardly better than predicting no change. Barriers for electrons failed the same check (1.6 eV off, no better than no change), and oxynitrides, the interface's own dipole and the other properties are unchecked.", "properties": {"barrier for holes": {"bar": "missed, with an error in a change of 0.63 eV, where 0.5 was allowed and predicting no change gives 1.03", "least_change_taken_as_resolved": "0.65 eV"}}, "failed": {"barrier for electrons": "an error in a change of 1.63 eV, against a bar of 0.50 and 1.60 for predicting no change"}}, "known_limit": "Against 12 measured cases on GaN and SiC, ten of this method's conduction edges were within about 0.8 eV, as often high as low. MgO's was about 3 eV too low, and that of an oxide of Al and Ti 1.5 eV too high. So a change in the barrier for electrons between insulators was no better than predicting none.", "caveats": ["By our own rule, a cell is partly crystallised if its cations' strongest Bragg peak is over half a perfect crystal's. Glassy ones have 0.15 to 0.4 of it, and some lie between.", "The hybrid's gaps of these glasses can miss those of real films by about 2 eV either way. Silica's is 9.9 eV against a measured 8.9 (Afanas'ev and Stesmans, 2000), and MgO's barriers on GaN are 2.3 eV for holes and 0.1 for electrons, against a measured 1.2 and 2.8 (Supardan and colleagues, 2019)."], "quench_ps": 13.8, "partly_crystallised": false, "density_g_cm3": 4.893, "optical_permittivity_zz": 4.862, "gap_ev": {"r2scan": 3.49, "hse06": 4.695, "dielectric_dependent_pbe0": 5.031, "dielectric_dependent_pbe0_with_vibrations": 4.984}, "cations": {"Ti": {"anions_around": 5.7, "median_bond_angstrom": 1.954}, "Zr": {"anions_around": 6.826, "median_bond_angstrom": 2.132}}, "largest_force_left_ev_angstrom": 0.038, "structure_from_learned_potential": {"lattice_angstrom": [[10.738, 0.0, 0.0], [0.0, 10.738, 0.0], [0.0, 0.0, 10.738]], "sites_fractional": [["O", 0.9432, 0.2069, 0.0936], ["Ti", 0.7714, 0.2803, 0.2225], ["Zr", 0.0972, 0.0818, 0.7147], ["Zr", 0.7978, 0.5673, 0.5008], ["O", 0.5799, 0.4665, 0.8971], ["O", 0.3676, 0.6495, 0.1977], ["O", 0.4357, 0.7148, 0.9713], ["Zr", 0.5423, 0.6685, 0.2751], ["Ti", 0.1632, 0.9653, 0.0083], ["Zr", 0.3108, 0.4579, 0.2286], ["O", 0.2344, 0.8536, 0.1409], ["O", 0.8115, 0.842, 0.8022], ["Zr", 0.661, 0.9613, 0.1054], ["Zr", 0.1568, 0.4532, 0.9353], ["O", 0.4263, 0.0341, 0.844], ["O", 0.7291, 0.3218, 0.051], ["O", 0.4467, 0.3765, 0.6178], ["O", 0.3807, 0.3937, 0.0641], ["Zr", 0.9143, 0.5276, 0.7826], ["O", 0.1068, 0.0058, 0.488], ["Zr", 0.9041, 0.7804, 0.9636], ["Ti", 0.9474, 0.9003, 0.5365], ["O", 0.9715, 0.8608, 0.3633], ["O", 0.9403, 0.156, 0.7832], ["O", 0.0242, 0.9213, 0.9385], ["O", 0.5937, 0.9048, 0.9374], ["O", 0.9673, 0.4271, 0.9593], ["O", 0.8813, 0.4044, 0.2504], ["O", 0.6692, 0.42, 0.5349], ["Zr", 0.0129, 0.5148, 0.1968], ["O", 0.7969, 0.6242, 0.9233], ["O", 0.066, 0.2206, 0.3214], ["Zr", 0.1527, 0.9237, 0.317], ["O", 0.3433, 0.2942, 0.3327], ["O", 0.7608, 0.5986, 0.6825], ["O", 0.2732, 0.3241, 0.8556], ["O", 0.2709, 0.1324, 0.1053], ["Zr", 0.8631, 0.246, 0.9332], ["O", 0.078, 0.0151, 0.1619], ["O", 0.2482, 0.1888, 0.6436], ["O", 0.5728, 0.705, 0.7797], ["O", 0.8107, 0.7773, 0.5379], ["Zr", 0.6948, 0.0602, 0.4028], ["O", 0.5784, 0.5317, 0.123], ["O", 0.0262, 0.1984, 0.5737], ["O", 0.5947, 0.921, 0.6826], ["Ti", 0.3443, 0.7223, 0.5115], ["O", 0.6746, 0.1915, 0.6648], ["O", 0.2382, 0.7805, 0.4028], ["Ti", 0.288, 0.7171, 0.0585], ["O", 0.6163, 0.3425, 0.2559], ["O", 0.7162, 0.625, 0.3388], ["Zr", 0.6173, 0.0692, 0.8084], ["O", 0.4999, 0.1932, 0.0923], ["O", 0.3266, 0.8043, 0.6641], ["O", 0.0179, 0.6365, 0.6267], ["O", 0.1559, 0.5224, 0.3231], ["O", 0.1701, 0.3802, 0.5116], ["O", 0.8392, 0.0274, 0.5422], ["Zr", 0.2625, 0.3989, 0.6762], ["O", 0.1749, 0.5886, 0.0724], ["O", 0.1901, 0.09, 0.8863], ["O", 0.4967, 0.7362, 0.448], ["O", 0.5258, 0.1465, 0.3938], ["O", 0.533, 0.2446, 0.8523], ["Zr", 0.6149, 0.6424, 0.9668], ["Zr", 0.1613, 0.7114, 0.7361], ["Zr", 0.4401, 0.8412, 0.8237], ["Zr", 0.3631, 0.1866, 0.944], ["O", 0.9371, 0.675, 0.1344], ["Ti", 0.0958, 0.1937, 0.1652], ["O", 0.0332, 0.662, 0.8709], ["O", 0.2481, 0.8279, 0.9025], ["Ti", 0.7071, 0.7845, 0.692], ["O", 0.0521, 0.8915, 0.6809], ["Ti", 0.0785, 0.5291, 0.4911], ["O", 0.9259, 0.4326, 0.5491], ["Ti", 0.5593, 0.3744, 0.0581], ["O", 0.1437, 0.3656, 0.1251], ["O", 0.262, 0.5682, 0.8141], ["Zr", 0.8553, 0.2507, 0.5935], ["O", 0.7835, 0.2294, 0.4136], ["O", 0.8028, 0.3635, 0.7714], ["O", 0.73, 0.1066, 0.2205], ["O", 0.8343, 0.883, 0.1089], ["O", 0.4559, 0.5038, 0.3565], ["O", 0.739, 0.0955, 0.9472], ["Zr", 0.8338, 0.7671, 0.2707], ["O", 0.6384, 0.756, 0.1329], ["O", 0.2828, 0.0592, 0.3409], ["O", 0.6995, 0.8934, 0.3199], ["Zr", 0.6068, 0.3726, 0.7302], ["Zr", 0.5249, 0.3434, 0.4247], ["Ti", 0.4176, 0.1167, 0.2354], ["O", 0.4879, 0.9735, 0.1998], ["O", 0.953, 0.6063, 0.381], ["O", 0.2415, 0.5897, 0.5754], ["O", 0.0802, 0.4268, 0.7537], ["Zr", 0.1907, 0.1894, 0.4588]]}, "structure_after_r2scan": {"lattice_angstrom": [[11.103, 0.175, 0.096], [0.175, 10.776, -0.23], [0.096, -0.23, 10.314]], "sites_fractional": [["O", 0.9332, 0.2129, 0.1047], ["Ti", 0.7668, 0.2856, 0.226], ["Zr", 0.1099, 0.0773, 0.7122], ["Zr", 0.7862, 0.4904, 0.4427], ["O", 0.5757, 0.4685, 0.8779], ["O", 0.3706, 0.6362, 0.1732], ["O", 0.443, 0.7239, 0.959], ["Zr", 0.5424, 0.6616, 0.2642], ["Ti", 0.1597, 0.9502, 0.0039], ["Zr", 0.2952, 0.468, 0.2217], ["O", 0.2283, 0.8353, 0.1296], ["O", 0.8197, 0.83, 0.7946], ["Zr", 0.6605, 0.9683, 0.1131], ["Zr", 0.13, 0.463, 0.939], ["O", 0.4265, 0.0314, 0.839], ["O", 0.7177, 0.324, 0.059], ["O", 0.439, 0.3668, 0.6229], ["O", 0.3823, 0.3891, 0.0577], ["Zr", 0.9073, 0.5321, 0.7595], ["O", 0.1206, 0.0086, 0.4934], ["Zr", 0.8978, 0.773, 0.9705], ["Ti", 0.9604, 0.9024, 0.5369], ["O", 0.9904, 0.859, 0.3589], ["O", 0.9488, 0.1507, 0.7894], ["O", 0.0247, 0.9, 0.9445], ["O", 0.5984, 0.9122, 0.9372], ["O", 0.9543, 0.4206, 0.9491], ["O", 0.8748, 0.4114, 0.2679], ["O", 0.6408, 0.4279, 0.5459], ["Zr", 0.0066, 0.5244, 0.2145], ["O", 0.7921, 0.6216, 0.911], ["O", 0.0717, 0.227, 0.325], ["Zr", 0.1678, 0.9151, 0.315], ["O", 0.3466, 0.2999, 0.321], ["O", 0.7797, 0.6031, 0.6356], ["O", 0.2501, 0.3248, 0.8653], ["O", 0.2788, 0.1452, 0.1137], ["Zr", 0.8584, 0.2482, 0.9358], ["O", 0.0917, 0.0206, 0.1644], ["O", 0.2605, 0.1825, 0.646], ["O", 0.5884, 0.705, 0.7676], ["O", 0.8251, 0.8085, 0.5213], ["Zr", 0.6942, 0.0833, 0.4299], ["O", 0.5759, 0.5232, 0.1116], ["O", 0.0471, 0.2058, 0.5863], ["O", 0.605, 0.9169, 0.6737], ["Ti", 0.3481, 0.6914, 0.4917], ["O", 0.675, 0.1759, 0.652], ["O", 0.234, 0.7654, 0.4052], ["Ti", 0.2887, 0.6969, 0.0275], ["O", 0.6411, 0.3816, 0.3026], ["O", 0.7102, 0.6361, 0.3497], ["Zr", 0.6143, 0.0623, 0.8102], ["O", 0.5034, 0.1955, 0.0922], ["O", 0.3392, 0.7779, 0.6565], ["O", 0.022, 0.6498, 0.6266], ["O", 0.1491, 0.5238, 0.3382], ["O", 0.1805, 0.3724, 0.5093], ["O", 0.8631, 0.0436, 0.5412], ["Zr", 0.2609, 0.387, 0.6795], ["O", 0.1654, 0.5856, 0.0946], ["O", 0.1867, 0.0848, 0.8944], ["O", 0.4823, 0.7541, 0.4257], ["O", 0.5276, 0.1666, 0.4001], ["O", 0.5253, 0.2457, 0.8574], ["Zr", 0.6149, 0.6426, 0.9575], ["Zr", 0.1658, 0.7111, 0.7393], ["Zr", 0.4497, 0.8392, 0.8047], ["Zr", 0.3542, 0.1877, 0.9439], ["O", 0.9212, 0.6725, 0.1469], ["Ti", 0.0913, 0.1976, 0.1618], ["O", 0.0266, 0.6505, 0.8765], ["O", 0.2537, 0.8297, 0.8879], ["Ti", 0.7237, 0.7743, 0.6742], ["O", 0.0669, 0.8895, 0.6828], ["Ti", 0.0741, 0.5226, 0.51], ["O", 0.9307, 0.4247, 0.5581], ["Ti", 0.5479, 0.3689, 0.0287], ["O", 0.1341, 0.3672, 0.1236], ["O", 0.2569, 0.5889, 0.8622], ["Zr", 0.8763, 0.236, 0.6073], ["O", 0.7951, 0.2482, 0.4298], ["O", 0.7988, 0.3583, 0.7637], ["O", 0.7207, 0.1227, 0.233], ["O", 0.8264, 0.8831, 0.1203], ["O", 0.4169, 0.5272, 0.3792], ["O", 0.7391, 0.1007, 0.9415], ["Zr", 0.8292, 0.7778, 0.3025], ["O", 0.6306, 0.7572, 0.1329], ["O", 0.292, 0.0515, 0.34], ["O", 0.7027, 0.9175, 0.3367], ["Zr", 0.6069, 0.3556, 0.7188], ["Zr", 0.4986, 0.3583, 0.428], ["Ti", 0.4179, 0.1246, 0.2351], ["O", 0.4941, 0.9801, 0.2025], ["O", 0.9436, 0.5995, 0.3932], ["O", 0.2385, 0.5779, 0.5944], ["O", 0.0867, 0.4476, 0.7394], ["Zr", 0.1994, 0.1859, 0.4576]]}, "run_times": ["r²SCAN and HSE06 on the channel's crystal in our DFT code (4 atoms): 11 s on 16 vCPUs (Intel Xeon).", "melt, quench and vibrations of the glass with PET-MAD, 6 runs (99 atoms): 1,515 to 1,631 s each on 4 vCPUs (AMD EPYC).", "r²SCAN relaxation of the glass in our DFT code, 6 runs (99 atoms): 95 to 451 s each on 16 vCPUs (AMD EPYC, Intel Xeon).", "levels of the glass in our DFT code, once with HSE06 and twice with dielectric-dependent PBE0, 6 runs (99 atoms): 178 to 382 s each on 16 vCPUs (AMD EPYC, Intel Xeon).", "melt and quench of the insulator on the channel with PET-MAD, 10 runs (285 atoms): 731 to 1,541 s each on 16 vCPUs (AMD EPYC, Intel Xeon).", "r²SCAN relaxation of the stack in our DFT code, 10 runs (375 atoms): 369 to 845 s each on 16 vCPUs (AMD EPYC, Intel Xeon)."]}